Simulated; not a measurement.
{"formula": "BaNiCu", "space_group": "P2_1/m", "property": "relaxed structure and formation energy", "method": {"name": "r²SCAN+rVV10", "program": "dft", "known_error": "On layered crystals in our tests, it missed measured formation enthalpies by 0.08 eV per atom and volumes by 1.9% on average. Its competing phases and elements may have used any of our builds. Put on one zero, their energies agreed within 0.13 meV per atom in nine of ten, but about one magnetic run in fifty ended in another state."}, "notes": ["A learned potential took the relaxation's first steps, and DFT finished it. No distortion of lower symmetry was looked for, except any that an order of spins or orbitals brings, so the crystal may be unstable against one.", "The hull is built from a list of measured and predicted phases of these elements, in the same method. Most of those were relaxed by a learned potential and then loosely by DFT, which in a few left the potential's cell as it was.", "In our tests the cohesive energies of 22 transition metals missed by 0.4 eV per atom on average, and a compound carries its elements' errors in proportion.", "The states at the Fermi level are averaged over about 0.1 eV.", "The formation energy is relative to bcc Ba, ferromagnetic fcc Ni and fcc Cu.", "Our list of phases has no other structure of this formula, so none was compared."], "caution": "Some of these results are doubtful; see the notes after them.", "structure": {"cell": {"a": 4.625, "b": 4.089, "c": 8.96, "beta": 93.55}, "sites": [["Ba", "2e", 0.2311, 0.25, 0.2774], ["Ni", "2e", 0.8742, 0.25, 0.9966], ["Cu", "2e", 0.3706, 0.25, 0.9434]], "relaxed_in": "r²SCAN+rVV10", "before_relaxation": {"source": "a calculated one from the Alexandria database", "space_group": "P2_1/m", "cell": {"a": 4.706, "b": 4.159, "c": 8.956, "beta": 93.23}, "sites": [["Ba", "2e", 0.2325, 0.25, 0.2798], ["Ni", "2e", 0.8724, 0.25, 0.9935], ["Cu", "2e", 0.3686, 0.25, 0.9386]]}}, "values": {"formation_energy_eV_per_atom": 0.059, "energy_above_hull_meV_per_atom": 70, "cohesive_energy_eV_per_atom": 3.7, "band_gap_eV": 0.0, "states_at_fermi_level_per_eV_per_atom": 0.65, "unenhanced_sommerfeld_coefficient_mJ_per_K2_per_mol_of_atoms": 1.53, "density_g_per_cm3": 5.1, "volume_Å3_per_atom": 28.19, "magnetic_order": "antiferromagnetic", "kind_of_order_is_decided_in_this_method": true, "net_moment_μB_per_formula_unit": 0.0, "dimensions_of_bonding": 2, "is_polar": false, "nearest_neighbours_Å": {"Ni–Cu": 2.35, "Ba–Ni": 2.92}, "neighbours": {"Ba": "3 Ni (1 at 2.92 and 2 at 3.21 Å) and 3 Cu (1 at 3.10 and 2 at 3.46 Å)", "Ni": "4 Cu (1 at 2.35, 1 at 2.37 and 2 at 2.41 Å), 2 Ni at 2.35 Å and 3 Ba (1 at 2.92 and 2 at 3.21 Å)", "Cu": "4 Ni (1 at 2.35, 1 at 2.37 and 2 at 2.41 Å), 2 Cu at 2.55 Å and 3 Ba (1 at 3.10 and 2 at 3.46 Å)"}, "lowest_mixture_of_other_formulas": [{"formula": "BaCu", "space_group": "P6_3/mmc", "share_of_atoms": 0.667, "formation_energy_eV_per_atom": -0.016, "structure_is_from": "the Materials Project"}, {"formula": "Ni", "share_of_atoms": 0.333}], "energy_above_that_mixture_meV_per_atom": 70}, "notes_on_the_results": {"notes": ["The strongest bonds, judged by their lengths, form layers, and the shortest contact between those is Ba–Ba at 5.01 Å.", "DFT often gives a metal weak moments that the real one lacks, so this one's may not be real."]}, "run_times": {"relaxation_and_ground_state": ["The learned potential PET-OMat, first guess at the structure, which DFT may not use (6 atoms): 8 s on 4 vCPUs (Intel Xeon).", "r²SCAN+rVV10 single point, 4 runs (6 atoms): from 13 s (192 k-points, light settings) to 89 s (192 k-points, spin-polarised, light settings) on 4 vCPUs (AMD EPYC), summing to 2.3 min.", "r²SCAN+rVV10 single point, 12 runs (spin-polarised, light settings): from 10 s (6 atoms, 224 k-points) to 2.3 min (24 atoms, 60 k-points) on 16 vCPUs (AMD EPYC), summing to 8.0 min.", "r²SCAN+rVV10 relaxation, 5 runs (spin-polarised): from 22 s (6 atoms, 216 k-points, 6 steps) to 2.2 min (24 atoms, 128 k-points, 5 steps) on 16 vCPUs (AMD EPYC), summing to 4.5 min.", "r²SCAN+rVV10 single point, 2 runs (12 atoms, 96 k-points, spin-polarised, light settings): 1.9 min each on 16 vCPUs (AMD EPYC).", "r²SCAN+rVV10 single point with band energies (12 atoms, 256 k-points, bands at 191 k-points, spin-polarised): 52 s on 16 vCPUs (AMD EPYC).", "Together these used 4.7 vCPU-hours."]}}